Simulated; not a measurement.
{"formula": "Sr8Bi2Sb3", "space_group": "Cmmm", "property": "Mössbauer parameters", "of": {"nucleus": "121Sb"}, "method": {"name": "r²SCAN+rVV10", "program": "dft", "known_error": "In our tests its isomer shifts missed 16 measured ones by 0.5 mm/s on average, and its quadrupole couplings missed 83 measured ones of various elements, three of them Sb's, by 10% in the median."}, "notes": ["The parameters are for atoms at rest. Velocities are for the γ ray of 37.13 keV. The coupling is eQVzz, for the ground level's tabulated quadrupole moment Q of −543 mb (Stone, IAEA, INDC(NDS)-0833, 2021). A site's number counts its element's sites in the structure's order.", "The hyperfine field rests on the calculated magnetic order, leaves out its orbital and dipolar parts, and isn't given as a value. At Sb in Pd₂MnSb it was 15% too large (Phys. Rev. C 13, OSTI 7362589).", "The isomer shift is against InSb, from the density at the nucleus by a straight line that is fitted to the measured shifts of 16 sites. In our tests that line put InSb itself at +0.47 mm/s, and not at zero. How well it ranks similar crystals hasn't been tested.", "Spin–orbit coupling is left out, which can move the gradients at and beside Bi and Sb. In our tests it moved some heavy elements' by next to nothing, and Bi's in Bi₂Se₃ by over half.", "The gradients are those of the magnetic state, whose order, uneven filling of the orbitals or slight distortion can give a site a gradient or an asymmetry that the structure's symmetry forbids."], "caution": "The crystal's structure or ground state is in some doubt; see the notes after the results.", "structure": {"cell": {"a": 11.403, "b": 16.057, "c": 5.613}, "sites": [["Sr", "4i", 0, 0.1256, 0], ["Sr", "4i", 0, 0.3855, 0], ["Sr", "8q", 0.2377, 0.3795, 0.5], ["Bi", "4j", 0, 0.238, 0.5], ["Sb", "2c", 0.5, 0, 0.5], ["Sb", "4g", 0.2268, 0, 0]], "relaxed_in": "r²SCAN+rVV10", "starting_structure": "a calculated one from the Alexandria database"}, "values": {"sites": {"Sb1": {"isomer_shift_mm_per_s": 1.4, "quadrupole_coupling_mm_per_s": -0.53, "Vzz_1e21_V_per_m2": 1.2, "asymmetry": 0.22, "Vzz_axis": "along c", "contact_hyperfine_field_T": null}, "Sb2": {"isomer_shift_mm_per_s": 1.23, "quadrupole_coupling_mm_per_s": -2.53, "Vzz_1e21_V_per_m2": 5.78, "asymmetry": 0.75, "Vzz_axis": "along b", "contact_hyperfine_field_T": null}}, "mean_isomer_shift_mm_per_s": 1.29}, "ground_state": {"method": "r²SCAN+rVV10", "program": "dft", "energy_above_hull_meV_per_atom": 107, "magnetic_order": "ferromagnetic", "kind_of_order_is_decided_in_this_method": false}, "notes_on_the_results": {"notes": ["At Sb1 the calculation gives a contact hyperfine field of −0.1 T, counted as positive along the crystal's net spin moment.", "At Sb2 the calculation gives a contact hyperfine field of +4.4 T, counted as positive along the crystal's net spin moment.", "By Löwdin's projections, Sb1's valence shell holds 1.44 s and 3.99 p electrons, of which the p orbital along the axis of Vzz holds 1.33 electrons, and the two across it 1.33 each on average; Sb2's valence shell holds 1.49 s and 4.03 p electrons, of which the p orbital along the axis of Vzz holds 1.33 electrons, and the two across it 1.35 each on average. These counts move charge from anions to cations, so they compare only between sites with like neighbours, and to about 0.03 electron. In our tests an imbalance of under 0.2 electron followed the gradient poorly. In a few test crystals an s electron was worth about −19 mm/s of shift, and a p electron +1.", "The remaining notes are on the crystal's structure and ground state.", "The magnetic order is undecided, since no order with opposed spins was tried. DFT often gives a metal weak moments that the real one lacks, so this one's may not be real."]}, "run_times": {"this_property": ["r²SCAN+rVV10 single point with electric field gradients, 2 runs (13 atoms, spin-polarised): 74 s (180 k-points) and 2.0 min (384 k-points) on 16 vCPUs (Intel Xeon).", "r²SCAN+rVV10 single point (13 atoms, 180 k-points, spin-polarised): 99 s on 16 vCPUs (Intel Xeon).", "Together these used 78 vCPU-minutes."]}}